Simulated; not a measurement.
{"formula": "Tl3AsS4", "space_group": "Pnma", "property": "relaxed structure and ground state", "method": {"name": "BLYP", "program": "dft", "in_general": "The crystal is relaxed with density functional theory in a plane-wave PAW code, using BLYP, a GGA functional, with spin. DFT starts from a learned potential's guess (PET-MAD or PET-OMat) where that lies near the starting structure, and from the starting structure too where the guess goes far. A few collinear magnetic orders are tried wherever a moment survives, and the relaxation keeps the starting symmetry unless such an order lowers it. All this is at 0 K, for perfectly ordered crystals, without zero-point energy, spin–orbit coupling, a Hubbard U or long-range dispersion forces.", "caveats": ["Spin–orbit coupling, which is left out, may narrow this gap. In our tests on 202 insulators with thallium, pooled over methods from PBE and r²SCAN to hybrids and G₀W₀, it took 0.15 eV off the gap in the median, and up to 1.0."]}, "values": {"volume_Å3_per_atom": 35.98, "density_g_per_cm3": 4.71, "formation_energy_eV_per_atom": -0.35, "band_gap_eV": 1.86, "least_direct_gap_eV": 1.9, "magnetic_order": "none"}, "structure": {"cell": {"a": 10.165, "b": 11.786, "c": 9.61}, "sites": [["Tl", "4c", 0.0508, 0.25, 0.1088], ["Tl", "8d", 0.0999, 0.5651, 0.3082], ["As", "4c", 0.2029, 0.25, 0.5328], ["S", "4c", 0.1804, 0.25, 0.7652], ["S", "4c", 0.5032, 0.25, 0.0583], ["S", "8d", 0.1825, 0.597, 0.9707]], "relaxed_in": "BLYP", "starting_structure": "a measured one from the Crystallography Open Database", "before_relaxation": {"space_group": "Pnma", "cell": {"a": 8.894, "b": 10.855, "c": 9.079}, "sites": [["Tl", "4c", 0.1163, 0.25, 0.1094], ["Tl", "8d", 0.0612, 0.5494, 0.3042], ["As", "4c", 0.2193, 0.25, 0.5256], ["S", "4c", 0.194, 0.25, 0.7662], ["S", "4c", 0.496, 0.25, 0.068], ["S", "8d", 0.1557, 0.5869, 0.9646]]}}, "measured": ["The calculation began from the structure of COD 9001566 (Wilson et al., American Mineralogist 78, 1096, 1993)."], "notes_on_the_results": {"notes": ["Relaxed Tl₃AsS₄: space group Pnma, 32 atoms in the primitive cell, 35.98 Å³ per atom, 4.71 g/cm³", "Neighbours: Tl1 has 4 S (2 at 3.08, 1 at 3.24 and 1 at 3.55 Å) [TlS₄, with angles of 72, 93, 97 and 167°]. Tl2 has 5 S at 3.15 to 3.66 Å [1 more S at 4.05 Å]. As has 4 S (1 at 2.21, 2 at 2.23 and 1 at 2.25 Å) [AsS₄ tetrahedron]. S1 has 1 As at 2.25 Å and 5 Tl (2 at 3.15, 1 at 3.55 and 2 at 3.66 Å). S2 has 1 As at 2.21 Å and 3 Tl (1 at 3.24 and 2 at 3.41 Å). S3 has 1 As at 2.23 Å and 3 Tl (1 at 3.08, 1 at 3.31 and 1 at 3.37 Å). The shortest Tl–As distance is 3.79 Å.", "DFT ends in this structure from a learned potential's guess, which lay near the starting structure.", "Formation energy: −0.350 eV per atom, from hcp Tl (space group P6_3/mmc), grey As (space group R-3m) and orthorhombic S₈ (space group Fddd).", "Magnetism: no moments survive from a start with parallel spins.", "Band gap (BLYP): 1.86 eV, indirect, from Γ to the zone-boundary point k = (0, 0, 0.5). The least direct gap is 1.90 eV, at a point near k = (0, 0, 0.41). Spin–orbit coupling, which is left out, may narrow this gap. In our tests on 202 insulators with thallium, pooled over methods from PBE and r²SCAN to hybrids and G₀W₀, it took 0.15 eV off the gap in the median, and up to 1.0. Here k is in the reciprocal axes of the conventional cell."]}, "run_times": {"this_calculation": ["The learned potential PET-MAD, first guess at the structure, which DFT may not use (32 atoms): 12 s on 4 vCPUs (Intel Xeon).", "BLYP single point (32 atoms, 18 k-points, spin-polarised): 91 s on 4 vCPUs (Intel Xeon).", "BLYP relaxation, 3 runs (32 atoms): from 7 s (8 k-points, 2 steps) to 33 s (18 k-points, 11 steps) on 16 vCPUs (AMD EPYC), summing to 52 s.", "BLYP single point with band energies, 3 runs (32 atoms, 8 k-points): from 8 s (bands at 14 k-points) to 80 s (bands at 47 k-points) on 16 vCPUs, summing to 98 s.", "Together these used 47 vCPU-minutes."]}}